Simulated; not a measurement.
{"formula": "GdZnSbO", "space_group": "P4/nmm", "property": "Mössbauer parameters", "of": {"nucleus": "121Sb"}, "method": {"name": "r²SCAN", "program": "dft", "known_error": "In our tests its isomer shifts missed 16 measured ones by 0.5 mm/s on average, and its quadrupole couplings missed 83 measured ones of various elements, three of them Sb's, by 10% in the median."}, "notes": ["The parameters are for atoms at rest. Velocities are for the γ ray of 37.13 keV. The coupling is eQVzz, for the ground level's tabulated quadrupole moment Q of −543 mb (Stone, IAEA, INDC(NDS)-0833, 2021).", "The hyperfine field rests on the calculated magnetic order, leaves out its orbital and dipolar parts, and isn't given as a value. At Sb in Pd₂MnSb it was 15% too large (Phys. Rev. C 13, OSTI 7362589).", "The isomer shift is against InSb, from the density at the nucleus by a straight line that is fitted to the measured shifts of 16 sites. In our tests that line put InSb itself at +0.47 mm/s, and not at zero. How well it ranks similar crystals hasn't been tested.", "Spin–orbit coupling is left out, which can move the gradients at and beside Gd and Sb. In our tests it moved some heavy elements' by next to nothing, and Bi's in Bi₂Se₃ by over half.", "The gradients are those of the magnetic state, whose order, uneven filling of the orbitals or slight distortion can give a site a gradient or an asymmetry that the structure's symmetry forbids.", "The remaining notes are on the crystal's structure and ground state.", "With spin–orbit coupling a gap in r²SCAN is usually too narrow, so it needn't be nearer the real one than the gap without.", "r²SCAN can choose the wrong magnetic order, or give one to a crystal that really has none."], "caution": "The crystal's structure or ground state is in some doubt; see the notes after the results.", "structure": {"origin_choice": 2, "cell": {"a": 4.099, "c": 9.463}, "sites": [["Gd", "2c", 0.25, 0.25, 0.3875], ["Zn", "2a", 0.75, 0.25, 0], ["Sb", "2c", 0.25, 0.25, 0.8141], ["O", "2b", 0.75, 0.25, 0.5]], "relaxed_in": "r²SCAN", "starting_structure": "a calculated one, made by putting other elements into a structure from the Materials Project or the Crystallography Open Database and relaxing it with the learned potential PET-OMat"}, "values": {"sites": {"Sb": {"isomer_shift_mm_per_s": 0.78, "quadrupole_coupling_mm_per_s": -2.92, "Vzz_1e21_V_per_m2": 6.66, "asymmetry": 0, "Vzz_axis": "along c", "contact_hyperfine_field_T": null}}}, "ground_state": {"method": "r²SCAN", "program": "dft", "energy_above_hull_meV_per_atom": 0, "magnetic_order": "antiferromagnetic"}, "notes_on_the_results": {"notes": ["At Sb the calculation gives a contact hyperfine field of size 2.5 T.", "By Löwdin's projections, Sb's valence shell holds 1.71 s and 4.41 p electrons, of which the p orbital along the axis of Vzz holds 1.44 electrons, and the two across it 1.49 each on average. These counts move charge from anions to cations, so they compare only between sites with like neighbours, and to about 0.03 electron. In our tests an imbalance of under 0.2 electron followed the gradient poorly. In a few test crystals an s electron was worth about −19 mm/s of shift, and a p electron +1.", "The remaining notes are on the crystal's structure and ground state.", "Without spin–orbit coupling, a narrow gap in r²SCAN of a compound of Sb, Te, Hg or Tl can be too wide as well as too narrow."]}, "run_times": {"this_property": ["r²SCAN single point with electric field gradients (8 atoms, 256 k-points, spin-polarised): 2.0 min on 4 vCPUs (Intel Xeon).", "r²SCAN single point (8 atoms, 256 k-points, spin-polarised): 85 s on 4 vCPUs (Intel Xeon).", "Together these used 14 vCPU-minutes."]}}